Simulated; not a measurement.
{"formula": "SrAl2Te4", "space_group": "I422", "property": "relaxed structure and formation energy", "method": {"name": "r²SCAN+rVV10", "program": "our DFT code", "known_error": "On compounds with a large volume per atom in our tests, it missed measured formation enthalpies by 0.06 eV per atom and volumes by 1.7% on average. Its competing phases and elements may have used any of our builds. Put on one zero, their energies agreed within 0.13 meV per atom in nine of ten, but about one magnetic run in fifty ended in another state."}, "notes": ["A learned potential took the relaxation's first steps, and DFT finished it. No distortion of lower symmetry was looked for, except any that an order of spins or orbitals brings, so the crystal may be unstable against one.", "The values with spin–orbit coupling rest on a further run, with no atom moved. All the others leave it out. In our tests on six compounds, our DFT code and VASP differed by 0.01 eV per atom on average in the coupling's effect on the formation energy.", "The hull is built from a list of measured and predicted phases of these elements, in the same method. Most of those were relaxed by a learned potential and then loosely by DFT, which in a few left the potential's cell as it was.", "The formation energy is relative to fcc Sr (ferromagnetic in r²SCAN+rVV10, unlike the real metal; the moments lower that metal by about 8 meV per Sr atom), fcc Al and trigonal Te.", "The relaxed crystal is itself among the listed phases, one from the Materials Project.", "The gap in r²SCAN+rVV10 is typically 20 to 30% too narrow, by our tests.", "With spin–orbit coupling a gap in r²SCAN+rVV10 is usually too narrow, so it needn't be nearer the real one than the gap without."], "values": {"formation_energy_eV_per_atom": -0.986, "energy_above_hull_meV_per_atom": 13, "cohesive_energy_eV_per_atom": 3.76, "band_gap_eV": 1.85, "gap_is_direct": false, "least_direct_gap_eV": 1.95, "density_g_per_cm3": 4.69, "volume_Å3_per_atom": 33.0, "magnetic_order": "none", "formation_energy_with_spin_orbit_eV_per_atom": -0.976, "band_gap_with_spin_orbit_eV": 1.65, "least_direct_gap_with_spin_orbit_eV": 1.94, "dimensions_of_bonding": 3, "is_polar": false, "nearest_neighbours_Å": {"Al–Te": 2.63, "Sr–Te": 3.5}, "neighbours": {"Sr": "8 Te at 3.50 Å", "Al": "4 Te at 2.63 Å [AlTe₄ tetrahedron, angles 101 to 114°]", "Te": "2 Al at 2.63 Å (79° apart) and 2 Sr at 3.50 Å"}, "shortest_distances_of_other_pairs_Å": {"Al–Al": 3.34}, "lowest_mixture_of_other_formulas": [{"formula": "Al2Te3", "space_group": "P2_1/c", "share_of_atoms": 0.714, "formation_energy_eV_per_atom": -0.526, "structure_is_from": "the Materials Project"}, {"formula": "SrTe", "space_group": "Fm-3m", "share_of_atoms": 0.286, "formation_energy_eV_per_atom": -2.04, "structure_is_from": "the Materials Project"}], "energy_above_that_mixture_meV_per_atom": -28}, "structure": {"cell": {"a": 8.312, "c": 6.688}, "sites": [["Sr", "2a", 0, 0, 0], ["Al", "4c", 0, 0.5, 0], ["Te", "8j", 0.1727, 0.6727, 0.25]], "relaxed_in": "r²SCAN+rVV10", "before_relaxation": {"source": "a calculated one from the Materials Project", "space_group": "I422", "cell": {"a": 8.406, "c": 6.719}, "sites": [["Sr", "2a", 0, 0, 0], ["Al", "4c", 0, 0.5, 0], ["Te", "8j", 0.1705, 0.6705, 0.25]]}}, "notes_on_the_results": {"notes": ["Through its 8 Te, Sr shares edges with 4 Al, and corners with 8 Sr and 8 Al. Through its 4 Te, Al shares edges with 2 Sr and 2 Al, and corners with 4 Sr.", "The crystal lies 13 meV per atom above another structure of this formula, one built by analogy with a form of BaAl₂Te₄, in space group P4/nbm. That structure has a formation energy of −1.000 eV per atom and 32.9 Å³ per atom, and is listed with 14 atoms in its primitive cell. On its own mesh of k-points, that structure's gap is 1.9 eV in r²SCAN+rVV10.", "No moments survive from a start with parallel spins.", "The band gap is indirect, from Γ to the zone-boundary point k = (1, 0, 0). The least direct gap lies at the zone-boundary point k = (1, 0, 0). Here k is in the reciprocal axes of the conventional cell."]}, "run_times": {"relaxation_and_ground_state": ["The learned potential PET-MAD, first guess at the structure, which DFT may not use (7 atoms): 13 s on 4 vCPUs (AMD EPYC).", "Our DFT code, r²SCAN+rVV10 single point, 3 runs (7 atoms): from 4 s (3×3×3 k-mesh) to 12 s (45 k-points, spin-polarised) on 4 vCPUs (Intel Xeon 6975P-C), summing to 26 s.", "Our DFT code, r²SCAN+rVV10 relaxation (7 atoms, 45 k-points, 5 steps): 19 s on 4 vCPUs (Intel Xeon Platinum 8488C).", "Our DFT code, r²SCAN+rVV10 single point with band energies, 2 runs (7 atoms, 45 k-points): 11 s (bands at 34 k-points) and 14 s (bands at 14 k-points) on 4 vCPUs (Intel Xeon).", "Our DFT code, r²SCAN+rVV10+SOC single point with band energies (7 atoms, 3×3×3 k-mesh, bands at 8 k-points): 11 s on 4 vCPUs (AMD EPYC 9R45).", "Our DFT code, r²SCAN+rVV10+SOC single point with band energies (7 atoms, 3×3×3 k-mesh, with a search for the band edges over many further k-points): 10 s on 16 vCPUs (AMD EPYC).", "Together these used 8.9 vCPU-minutes."]}}